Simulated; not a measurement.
{"formula": "Rh2Si", "space_group": "Fm-3m", "property": "orbital make-up of the electronic states", "method": {"name": "r²SCAN, with Löwdin's projections of the states", "program": "our DFT code", "known_error": "In our tests on 61 crystals, our DFT code and VASP agreed within 0.05 eV on a centre and 1 point on a share nine times in ten, but another choice of orbitals often changes a share by 10 to 60% of itself, and typically moves a centre by 0.1 eV, or by 0.3 for an early metal's d and 0.7 for a metal's p."}, "notes": ["Our DFT code projects the states on free atoms' orbitals, made orthogonal by Löwdin's method, and our own script averages over energy, so counts and shares are approximate.", "A shell's centre is the mean energy of the middle 80% of its filled states, over all its element's atoms, and its marks are the means around their 10% and 90% points. Its count includes its share of the bonds, so a formally empty shell has one too.", "Energies are from the Fermi level, and states are counted down to −12 eV, or −17 for Si 3p. A shell may have gaps between its marks, so its centre is a mean and needn't be a level. Weight in a distant band can pull a mark far out, and the centre too.", "Densities of states are of both spins, and are converged to about 5%, except beside narrow peaks and in dips. Those at the Fermi level are averaged over about 0.1 eV, so beside a steep edge they take in its tail.", "The rest of the states lies in shells that aren't named, such as most elements' outer s, or in no orbital, as between the atoms. Most metals' empty p shells aren't projected on, so their neighbours' counts and shares take in part of that weight."], "structure": {"cell": {"a": 5.572}, "sites": [["Rh", "8c", 0.25, 0.25, 0.25], ["Si", "4a", 0, 0, 0]], "relaxed_in": "r²SCAN", "starting_structure": "a calculated one from the Alexandria database"}, "values": {"filled_shells": {"Rh 4d": {"electrons_per_atom": 8.4, "centre_eV": -2.56, "lower_mark_eV": -5.0, "upper_mark_eV": -0.7}, "Si 3p": {"electrons_per_atom": 2.6, "centre_eV": -4.21, "lower_mark_eV": -5.7, "upper_mark_eV": -1.7}}, "states_at_the_fermi_level_per_eV_per_atom": 0.58, "mean_states_per_eV_per_atom_in_ranges_from_the_fermi_level": {"−1.5 to 0 eV": 1.24, "−0.3 to 0 eV": 0.89, "0 to 0.3 eV": 0.5, "0 to 1.5 eV": 0.33}, "shares_at_the_fermi_level_percent": {"Rh 4d": 71, "Si 3p": 10, "the rest": 19}, "states_at_the_fermi_level_per_eV_per_atom_of_its_element": {"Rh 4d": 0.62, "Si 3p": 0.18}}, "ground_state": {"method": "r²SCAN", "program": "our DFT code", "energy_above_hull_meV_per_atom": 0, "magnetic_order": "none"}, "notes_on_the_results": {"notes": ["Within 1.5 eV of the Fermi level the density of states, per eV and atom and averaged over about 0.1 eV, is highest (2.13) at the lower end of that range. Within 1.5 eV of the Fermi level it is lowest (0.14) at the upper end of that range."]}, "run_times": {"this_property": ["Our DFT code, r²SCAN single point with density of states (3 atoms, 11×11×11 k-mesh, 20×20×20 k-mesh for the density of states): 8 s on 4 vCPUs (Intel Xeon)."]}}